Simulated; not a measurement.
{"formula": "Ca2Ag5Al4", "space_group": "Fmmm", "property": "orbital make-up of the electronic states", "method": {"name": "r²SCAN, with Löwdin's projections of the states", "program": "our DFT code", "known_error": "In our tests on 61 crystals, our DFT code and VASP agreed within 0.05 eV on a centre and 1 point on a share nine times in ten, but another choice of orbitals often changes a share by 10 to 60% of itself, and typically moves a centre by 0.1 eV, or by 0.3 for an early metal's d and 0.7 for a metal's p."}, "notes": ["Our DFT code projects the states on free atoms' orbitals, made orthogonal by Löwdin's method, and our own script averages over energy, so counts and shares are approximate.", "A shell's centre is the mean energy of the middle 80% of its filled states, over all its element's atoms, and its marks are the means around their 10% and 90% points. Its count includes its share of the bonds, so a formally empty shell has one too.", "Energies are from the Fermi level, and states are counted down to −12 eV, or −17 for Al 3p. A shell may have gaps between its marks, so its centre is a mean and needn't be a level. Weight in a distant band can pull a mark far out, and the centre too.", "Densities of states are of both spins, and are converged to about 5%, except beside narrow peaks and in dips. Those at the Fermi level are averaged over about 0.1 eV, so beside a steep edge they take in its tail.", "The rest of the states lies in shells that aren't named, such as most elements' outer s, or in no orbital, as between the atoms. Most metals' empty p shells aren't projected on, so their neighbours' counts and shares take in part of that weight.", "The empty d shell of Ca is projected on for the shares, and not for the counts.", "The d shell of Ca is wide enough to take in part of the neighbours' states, so its weight at the Fermi level can be too high."], "values": {"filled_shells": {"Ag 4d": {"electrons_per_atom": 9.8, "centre_eV": -5.51, "lower_mark_eV": -6.6, "upper_mark_eV": -4.4}, "Al 3p": {"electrons_per_atom": 2.7, "centre_eV": -2.8, "lower_mark_eV": -6.4, "upper_mark_eV": -0.5}}, "states_at_the_fermi_level_per_eV_per_atom": 0.39, "mean_states_per_eV_per_atom_in_ranges_from_the_fermi_level": {"−1.5 to 0 eV": 0.37, "−0.3 to 0 eV": 0.4, "0 to 0.3 eV": 0.35, "0 to 1.5 eV": 0.38}, "shares_at_the_fermi_level_percent": {"Al 3p": 43, "Ca 3d": 21, "Ag 4d": 6, "the rest": 30}, "states_at_the_fermi_level_per_eV_per_atom_of_its_element": {"Ca 3d": 0.46, "Ag 4d": 0.055, "Al 3p": 0.46}}, "structure": {"cell": {"a": 5.785, "b": 9.635, "c": 16.382}, "sites": [["Ca", "8i", 0, 0, 0.3562], ["Ag", "4a", 0, 0, 0], ["Ag", "8e", 0.25, 0.25, 0], ["Ag", "8f", 0.25, 0.25, 0.25], ["Al", "16m", 0, 0.1525, 0.13]], "relaxed_in": "r²SCAN", "starting_structure": "a calculated one from the Alexandria database"}, "ground_state": {"method": "r²SCAN", "program": "our DFT code", "energy_above_hull_meV_per_atom": 89, "magnetic_order": "none"}, "notes_on_the_results": {"notes": ["Within 1.5 eV of the Fermi level the density of states, per eV and atom and averaged over about 0.1 eV, is highest (0.46) at +0.85 eV. Within 1.5 eV of the Fermi level it is lowest (0.30) at the upper end of that range."]}, "run_times": {"this_property": ["Our DFT code, r²SCAN single point with density of states, 2 runs (11 atoms, 8×8×8 k-mesh, 14×14×14 k-mesh for the density of states): 43 to 78 s each on 16 vCPUs.", "Of these, the runs added for the analysis of the shells (methods run: r²SCAN) used 11 vCPU-minutes.", "Of these, the runs added for the analysis of the Fermi level (methods run: r²SCAN) used 21 vCPU-minutes.", "A calculation may also rest on runs that weren't added for it."]}}